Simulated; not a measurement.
{"formula": "SnGe2Cl6", "space_group": "C2/c", "property": "orbital make-up of the electronic states", "method": {"name": "r²SCAN+rVV10, with Löwdin's projections of the states", "program": "our DFT code", "known_error": "In our tests on 61 crystals, our DFT code and VASP agreed within 0.05 eV on a centre and 1 point on a share nine times in ten, but another choice of orbitals often changes a share by 10 to 60% of itself, and typically moves a centre by 0.1 eV, or by 0.3 for an early metal's d and 0.7 for a metal's p."}, "notes": ["Our DFT code projects the states on free atoms' orbitals, made orthogonal by Löwdin's method, and our own script averages over energy, so counts and shares are approximate.", "A shell's centre is the mean energy of the middle 80% of its filled states, over all its element's atoms, and its marks are the means around their 10% and 90% points. Its count includes its share of the bonds, so a formally empty shell has one too.", "Energies are from the valence-band top, and states are counted down to −17 eV. A shell may have gaps between its marks, so its centre is a mean and needn't be a level. Weight in a distant band can pull a mark far out, and the centre too.", "The shares of the highest filled and the lowest empty state are means over any states that are degenerate with them. Those within 0.3 eV can differ, since a flatter band nearby can outweigh that state.", "The rest of the states lies in shells that aren't named, such as most elements' outer s, or in no orbital, as between the atoms.", "These states are calculated without spin–orbit coupling, which would split Sn 5p.", "The remaining notes are on the crystal's structure and ground state.", "The gap of a halide in r²SCAN+rVV10 is typically 25 to 35% too narrow, by our tests."], "caution": "The crystal's structure or ground state is in some doubt; see the notes after the results.", "structure": {"cell": {"a": 15.863, "b": 9.891, "c": 6.489, "beta": 104.07}, "sites": [["Sn", "4e", 0, 0.1256, 0.25], ["Ge", "8f", 0.2125, 0.4514, 0.0183], ["Cl", "8f", 0.0954, 0.0671, 0.6605], ["Cl", "8f", 0.1057, 0.4269, 0.6815], ["Cl", "8f", 0.1845, 0.2567, 0.1806]], "relaxed_in": "r²SCAN+rVV10", "starting_structure": "a calculated one from the Alexandria database"}, "values": {"filled_shells": {"Sn 5s": {"electrons_per_atom": 1.9, "centre_eV": -4.23, "lower_mark_eV": -7.8, "upper_mark_eV": -0.2}, "Sn 5p": {"electrons_per_atom": 1.4, "centre_eV": null, "lower_mark_eV": null, "upper_mark_eV": -0.5}, "Ge 4s": {"electrons_per_atom": 1.9, "centre_eV": -5.69, "lower_mark_eV": -10.4, "upper_mark_eV": -0.7}, "Ge 4p": {"electrons_per_atom": 1.6, "centre_eV": null, "lower_mark_eV": null, "upper_mark_eV": -1.0}, "Cl 3p": {"electrons_per_atom": 5.4, "centre_eV": -2.53, "lower_mark_eV": -4.9, "upper_mark_eV": -1.0}}, "shares_within_0.3_eV_of_the_valence_band_top_percent": {"Cl 3p": 57, "Sn 5s": 25, "Sn 5p": 9, "Ge 4s": 6, "Ge 4p": 2, "the rest": 1}, "shares_within_0.3_eV_of_the_conduction_band_bottom_percent": {"Ge 4p": 61, "Cl 3p": 23, "Sn 5p": 5, "Ge 4s": 1, "the rest": 11}, "shares_of_the_highest_filled_state_percent": {"Cl 3p": 55, "Sn 5s": 27, "Sn 5p": 10, "Ge 4s": 5, "Ge 4p": 1, "the rest": 1}, "shares_of_the_lowest_empty_state_percent": {"Ge 4p": 63, "Cl 3p": 23, "Sn 5p": 2, "Ge 4s": 1, "the rest": 12}}, "ground_state": {"method": "r²SCAN+rVV10", "program": "our DFT code", "energy_above_hull_meV_per_atom": 40, "magnetic_order": "none"}, "notes_on_the_results": {"notes": ["Part of Sn 5p lies far down, among the s bands, which pull its lower mark down to −14.7 eV, and can pull its centre too, which comes out at −4.32 eV, so neither is given as a value.", "Part of Ge 4p lies far down, among the s bands, which pull its lower mark down to −15.2 eV, and can pull its centre too, which comes out at −4.80 eV, so neither is given as a value.", "The remaining notes are on the crystal's structure and ground state.", "The crystal's relaxation moved far from the starting structure."]}, "run_times": {"this_property": ["Our DFT code, r²SCAN+rVV10 single point with density of states (18 atoms, 36 k-points, 441-point k-mesh for the density of states): 74 s on 16 vCPUs (Intel Xeon)."]}}